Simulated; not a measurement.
{"formula": "CrRh4Zn3", "space_group": "Pmmm", "property": "relaxed structure and formation energy", "method": {"name": "r²SCAN", "program": "dft", "known_error": "On magnetic metals in our tests, it missed measured formation enthalpies by 0.08 eV per atom and volumes by 2% on average. Its competing phases and elements may have used any of our builds. Put on one zero, their energies agreed within 0.13 meV per atom in nine of ten, but about one magnetic run in fifty ended in another state."}, "notes": ["A learned potential took the relaxation's first steps, and DFT finished it. No distortion of lower symmetry was looked for, except any that an order of spins or orbitals brings, so the crystal may be unstable against one.", "The hull is built from a list of measured and predicted phases of these elements, in the same method. Most of those were relaxed by a learned potential and then loosely by DFT, which in a few left the potential's cell as it was.", "In our tests the cohesive energies of 22 transition metals missed by 0.4 eV per atom on average, and a compound carries its elements' errors in proportion.", "The states at the Fermi level are averaged over about 0.1 eV.", "A label such as Rh1 counts that element's sites, in the structure's order.", "The formation energy is relative to antiferromagnetic bcc Cr, fcc Rh and hcp Zn.", "r²SCAN puts the magnetic metals Cr, Fe and Co too low in energy beside many of their compounds, so one that has been made can seem unstable, most of all where that element is among its competing phases. In our tests, the formation energies of CoSb, Co₂P, Zr₂Co, HfCo₂, FeGe, FeSi and Cr₃Si lay about 0.1 to 0.2 eV per atom above measured ones, but those of Pt's alloys with Cr or Fe (CrPt₃, FePt, FePt₃ and Fe₃Pt) lay about as far below.", "r²SCAN can give a metal moments that are too large, or that the real one lacks, and can choose the wrong order."], "structure": {"cell": {"a": 2.995, "b": 4.227, "c": 8.455}, "sites": [["Cr", "1a", 0, 0, 0], ["Rh", "1f", 0.5, 0.5, 0], ["Rh", "1h", 0.5, 0.5, 0.5], ["Rh", "2s", 0.5, 0, 0.2469], ["Zn", "1c", 0, 0, 0.5], ["Zn", "2r", 0, 0.5, 0.2504]], "relaxed_in": "r²SCAN", "before_relaxation": {"source": "a calculated one from the Alexandria database", "space_group": "Pmmm", "cell": {"a": 3.02, "b": 4.279, "c": 8.524}, "sites": [["Cr", "1a", 0, 0, 0], ["Rh", "1f", 0.5, 0.5, 0], ["Rh", "1h", 0.5, 0.5, 0.5], ["Rh", "2s", 0.5, 0, 0.2422], ["Zn", "1c", 0, 0, 0.5], ["Zn", "2r", 0, 0.5, 0.251]]}}, "values": {"formation_energy_eV_per_atom": -0.373, "energy_above_hull_meV_per_atom": 25, "cohesive_energy_eV_per_atom": 4.08, "band_gap_eV": 0.0, "states_at_fermi_level_per_eV_per_atom": 0.56, "unenhanced_sommerfeld_coefficient_mJ_per_K2_per_mol_of_atoms": 1.32, "density_g_per_cm3": 10.23, "volume_Å3_per_atom": 13.38, "magnetic_order": "antiferromagnetic", "kind_of_order_is_decided_in_this_method": true, "net_moment_μB_per_formula_unit": 0.0, "dimensions_of_bonding": 3, "is_polar": false, "nearest_neighbours_Å": {"Cr–Rh": 2.57, "Rh–Zn": 2.59}, "neighbours": {"Cr": "8 Rh (4 at 2.57 and 4 at 2.59 Å), 4 Zn at 2.99 Å and 2 Cr at 3.00 Å", "Rh1": "4 Cr at 2.59 Å, 4 Zn at 2.59 Å and 6 Rh (4 at 2.97 and 2 at 3.00 Å)", "Rh2": "8 Zn at 2.59 Å and 6 Rh (2 at 3.00 and 4 at 3.01 Å)", "Rh3": "2 Cr at 2.57 Å, 6 Zn (4 at 2.59 and 2 at 2.61 Å) and 6 Rh (2 at 2.97, 2 at 3.00 and 2 at 3.01 Å)", "Zn1": "8 Rh (4 at 2.59 and 4 at 2.61 Å) and 6 Zn (4 at 2.99 and 2 at 3.00 Å)", "Zn2": "8 Rh at 2.59 Å, 4 Zn (2 at 2.99 and 2 at 3.00 Å) and 2 Cr at 2.99 Å"}, "lowest_mixture_of_other_formulas": [{"formula": "CrRh6Zn5", "space_group": "Cmmm", "share_of_atoms": 0.5, "formation_energy_eV_per_atom": -0.409, "structure_is_from": "Alexandria"}, {"formula": "CrRh3Zn2", "space_group": "Cmmm", "share_of_atoms": 0.5, "formation_energy_eV_per_atom": -0.377, "structure_is_by_analogy": true}], "energy_above_that_mixture_meV_per_atom": 19}, "notes_on_the_results": {"notes": ["The crystal lies 25 meV per atom above another structure of this formula, one built by analogy with a form of HoRh₄Zn₃, in space group P4/mmm. That structure has a formation energy of −0.399 eV per atom and 13.3 Å³ per atom, and is listed with 8 atoms in its primitive cell. On its own mesh of k-points, that structure's gap is zero in r²SCAN."]}, "run_times": {"relaxation_and_ground_state": ["The learned potential PET-OMat, first guess at the structure, which DFT may not use (8 atoms): 11 s on 4 vCPUs (AMD EPYC).", "r²SCAN single point, 6 runs (8 atoms): from 8 s (80 k-points, spin-polarised) to 19 s (384 k-points, spin-polarised, light settings) on 4 vCPUs (AMD EPYC), summing to 84 s.", "r²SCAN single point, 13 runs (spin-polarised): from 10 s (16 atoms, 168 k-points, light settings) to 65 s (32 atoms, 192 k-points) on 16 vCPUs (AMD EPYC), summing to 4.1 min.", "r²SCAN relaxation, 3 runs (spin-polarised): from 14 s (8 atoms, 324 k-points, 5 steps) to 70 s (32 atoms, 96 k-points, 5 steps) on 16 vCPUs (AMD EPYC), summing to 1.8 min.", "r²SCAN single point with band energies (32 atoms, 192 k-points, bands at 119 k-points, spin-polarised): 71 s on 16 vCPUs (AMD EPYC).", "Together these used 2.0 vCPU-hours."]}}